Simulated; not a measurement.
{"formula": "Hf6Co5Ni", "space_group": "Immm", "property": "magnetocrystalline anisotropy and orbital moments", "method": {"name": "r²SCAN with spin–orbit coupling, in the projected form, by second variation, summed by tetrahedra", "program": "dft", "known_error": "On 20 ferromagnetic metals in our tests, given their measured structures and orders, it had the measured easy direction for 16 and the anisotropy constant within a factor of two for 10, but another order can reverse its sign. r²SCAN has no unique form for spins that can tilt. On 60 random magnets with small cells, in the DFT code but with smearing, older PAW data and coarser k-meshes, the spin–orbit part in its multicollinear form, which we trust less, differed from the projected form's by a median of 21%, and had the other sign for 6. In the projected form, second variation came within 10% of self-consistent runs for 56 of the 58 of those that had both."}, "notes": ["The anisotropy field is 2K/M, the magnetic hardness is √(K/μ₀M²), and the bound on the energy product is for a coercivity as large as that field.", "With so heavy an element, second variation can be a third off a self-consistent result.", "The anisotropy is for 0 K, and includes the dipolar energy. We haven't tested the orbital moments against measurements.", "An element's sites are numbered as they come in the structure.", "The remaining notes are on the crystal's structure and ground state.", "r²SCAN puts the magnetic metals Cr, Fe and Co too low in energy beside many of their compounds, so one that has been made can seem unstable, most of all where that element is among its competing phases.", "r²SCAN can give a metal moments that are too large, or that the real one lacks, and can choose the wrong order."], "values": {"anisotropy_constant_MJ_per_m3": 0.37, "anisotropy_energy_meV_per_magnetic_atom": 0.088, "easy_axis": "a", "hard_axis": "b", "direction_is_clear_of_the_k_point_error": true, "anisotropy_field_T": 3.7, "magnetic_hardness_parameter": 2.73, "bound_on_the_energy_product_kJ_per_m3": 12, "spin_magnetisation_T": 0.25, "orbital_moments_μB": {"spins along a": {"Hf1": -0.024, "Hf2": -0.014, "Co1": 0.066, "Co2": 0.066, "Co3": 0.072, "Ni": 0.042}, "spins along c": {"Hf1": -0.016, "Hf2": -0.017, "Co1": 0.068, "Co2": 0.066, "Co3": 0.07, "Ni": 0.045}}}, "structure": {"cell": {"a": 4.483, "b": 6.327, "c": 13.452}, "sites": [["Hf", "4g", 0, 0.2504, 0], ["Hf", "8l", 0, 0.2494, 0.3335], ["Co", "2b", 0, 0.5, 0.5], ["Co", "4i", 0, 0, 0.1656], ["Co", "4j", 0.5, 0, 0.3332], ["Ni", "2c", 0.5, 0.5, 0]], "relaxed_in": "r²SCAN", "starting_structure": "a calculated one from the Alexandria database"}, "ground_state": {"method": "r²SCAN", "program": "dft", "energy_above_hull_meV_per_atom": 34, "magnetic_order": "ferrimagnetic"}, "notes_on_the_results": {"notes": ["Spin–orbit coupling is added to the collinear state by second variation. In r²SCAN the spin moments within atomic spheres are Hf1 −0.20, Hf2 −0.18, Co1 1.43, Co2 1.47, Co3 1.44, Ni −0.46 μB. The magnetic atoms are taken to be those of Co1, Co2 and Co3.", "The easiest direction is a. Spins along c cost 0.088 meV per magnetic atom more, and along b, the hardest, 0.126. The barrier between the first two is K = 0.370 MJ/m³, to within about 0.108 from the k-points and how they are summed.", "In meV per magnetic atom, the energy along c less that along a is made of +0.061 from spin–orbit coupling in second variation with smearing, +0.026 from removing the smearing and +0.001 from the dipolar fields between the atoms (without a sample's shape). Half the change in each element's spin–orbit energy is Hf +0.045, Co +0.000, Ni −0.002. That splits what two elements cause together equally between them, and would add up to the first part if second order were exact.", "Orbital moments are means over a site's atoms, projected on orthogonalised (Löwdin) atomic orbitals, in second variation, and positive where parallel to the atom's spin.", "The dipolar part is summed over the spin density of the run without spin–orbit coupling. It leaves out each atom's field on itself, taking an atom to be all the points that lie nearest to it.", "In its projected form, r²SCAN sees the spin density only along the direction that is being tested, so a tilt of the spins away from that direction has no exchange field.", "The finest k-mesh has 6,561 points. The directions' energies are summed on it by tetrahedra, which have no smearing but converge more slowly with the k-mesh. The density, the spin and orbital moments and the elements' shares have a Gaussian smearing of 0.1 eV. The PAW data and the cutoff, of 561 eV, are the defaults of the DFT code."]}, "run_times": {"this_property": ["r²SCAN single point (12 atoms, 243 k-points, spin-polarised): 32 s on 8 vCPUs (Intel Xeon).", "NumPy and SciPy, dipolar sum over the spin density: 4 s on 8 vCPUs (Intel Xeon).", "r²SCAN single point with force-theorem magnetic anisotropy, continued from the converged state, 2 runs (12 atoms, 243 k-points, spin-polarised): 5.4 min (1,944-point k-mesh for the non-self-consistent bands) and 15 min (6,561-point k-mesh for the non-self-consistent bands) on 8 vCPUs (Intel Xeon).", "Together these used 2.7 vCPU-hours."]}}